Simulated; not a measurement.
{"formula": "ZrRu3C", "space_group": "Pm-3m", "property": "orbital make-up of the electronic states", "method": {"name": "r²SCAN, with Löwdin's projections of the states", "program": "our DFT code", "known_error": "In our tests on 61 crystals, our DFT code and VASP agreed within 0.05 eV on a centre and 1 point on a share nine times in ten, but another choice of orbitals often changes a share by 10 to 60% of itself, and typically moves a centre by 0.1 eV, or by 0.3 for an early metal's d and 0.7 for a metal's p."}, "notes": ["Our DFT code projects the states on free atoms' orbitals, made orthogonal by Löwdin's method, and our own script averages over energy, so counts and shares are approximate.", "A shell's centre is the mean energy of the middle 80% of its filled states, over all its element's atoms, and its marks are the means around their 10% and 90% points. Its count includes its share of the bonds, so a formally empty shell has one too.", "Energies are from the Fermi level, and states are counted down to −12 eV, or −17 for Zr 4d and C 2p. A shell may have gaps between its marks, so its centre is a mean and needn't be a level. Weight in a distant band can pull a mark far out, and the centre too.", "Densities of states are of both spins, and are converged to about 5%, except beside narrow peaks and in dips. Those at the Fermi level are averaged over about 0.1 eV, so beside a steep edge they take in its tail.", "The rest of the states lies in shells that aren't named, such as most elements' outer s, or in no orbital, as between the atoms. Most metals' empty p shells aren't projected on, so their neighbours' counts and shares take in part of that weight."], "structure": {"cell": {"a": 4.072}, "sites": [["Zr", "1a", 0, 0, 0], ["Ru", "3c", 0, 0.5, 0.5], ["C", "1b", 0.5, 0.5, 0.5]], "relaxed_in": "r²SCAN", "starting_structure": "a calculated one from the Materials Project"}, "values": {"filled_shells": {"Zr 4d": {"electrons_per_atom": 2.7, "centre_eV": -2.98, "lower_mark_eV": -5.0, "upper_mark_eV": -1.2}, "Ru 4d": {"electrons_per_atom": 7.1, "centre_eV": -2.93, "lower_mark_eV": -5.8, "upper_mark_eV": -1.0}, "C 2p": {"electrons_per_atom": 3.1, "centre_eV": -6.01, "lower_mark_eV": -7.7, "upper_mark_eV": -3.0}}, "states_at_the_fermi_level_per_eV_per_atom": 0.27, "mean_states_per_eV_per_atom_in_ranges_from_the_fermi_level": {"−1.5 to 0 eV": 0.8, "−0.3 to 0 eV": 0.27, "0 to 0.3 eV": 0.3, "0 to 1.5 eV": 0.46}, "shares_at_the_fermi_level_percent": {"Ru 4d": 90, "Zr 4d": 3, "C 2p": 1, "the rest": 6}, "states_at_the_fermi_level_per_eV_per_atom_of_its_element": {"Zr 4d": 0.035, "Ru 4d": 0.41, "C 2p": 0.011}}, "ground_state": {"method": "r²SCAN", "program": "our DFT code", "energy_above_hull_meV_per_atom": 30, "magnetic_order": "none"}, "notes_on_the_results": {"notes": ["Within 1.5 eV of the Fermi level the density of states, per eV and atom and averaged over about 0.1 eV, is highest (2.07) at −1.30 eV. It stays above half of that from −1.53 to −0.98 eV. Within 1.5 eV of the Fermi level it is lowest (0.17) at +1.05 eV."]}, "run_times": {"this_property": ["Our DFT code, r²SCAN single point with density of states (5 atoms, 9×9×9 k-mesh, 16×16×16 k-mesh for the density of states): 7 s on 4 vCPUs (AMD EPYC)."]}}